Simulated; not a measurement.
{"property": "XPS core-level shifts at a defect", "host": "zinc-blende CdTe", "formula": "CdTe", "space_group": "F-43m", "defect": "Na on a site of Cd next to a vacancy of Te", "symbol": "Na_Cd–v_Te(-1)", "charge": -1, "series": ["Core-level shifts of Na in zinc-blende CdTe", "Core-level shifts of the host's atoms around a guest on a site of Cd next to a vacancy of Te in zinc-blende CdTe"], "method": "Every value is calculated by DFT, and not measured, in the plane-wave PAW program VASP 6.6.1. The cell has 216 sites, on a lattice from r²SCAN in our DFT code, with one mean-value k-point, a cutoff of 320 eV, a finer grid for the density than usual and the PAW files Cd, Na_pv and Te_GW. The start is the lowest state of this charge in an earlier search of many sites, shapes and spins, in r²SCAN and HSE06. Its relaxation is in the meta-GGA r²SCAN, as a closed shell. That state's bonds, charges and core levels are used to choose at most three atoms, within 5.5 Å of the defect. On that structure, r²SCAN, the screened hybrid HSE06 and the GGA PBEsol give each one's binding energy as the difference of two total energies (ΔSCF), without and with a whole core hole. Its electron leaves the cell, the valence electrons relax, and the atoms and the other core electrons are held. The hole has no spin, and there is no spin–orbit coupling. Such an energy holds a constant of the PAW file, so only its shift is given, from a reference in the same supercell. Our own code aligns each cell with the perfect one by its far atoms' core levels, and takes out the potential of a charged defect's images, as Kumagai and Oba's point charges (Phys. Rev. B 89, 195205) in the crystal's calculated static permittivity. Bader charges are from critic2, with the smooth valence density summed in the whole density's basins, so they can differ from all-electron ones. The warm-ups start from neutral atoms' density, which in a charged cell draws a harmless warning from VASP's mixer (BRMIX).", "definitions": "A positive shift is to a higher binding energy. It's that between two peaks of one sample, with one Fermi level, in the limit of few defects. A defect that moves the Fermi level also moves all the peaks together, which isn't counted. A charged defect's own potential is counted, with no screening by free carriers or by a nearby defect of the other sign. The initial-state part is from the Kohn–Sham core level in the ground state, and the screening part is the rest, which is negative where the electrons screen the hole better than at the reference. The final state is the one that an SCF with a closed shell reached, and there are no satellites, widths or intensities. Few atoms lie beside a dilute defect, so a shift doesn't show that its peak could be seen. A small v is a vacancy.", "lab_check": "This method missed its lab check, whose mark was a mean miss of 25%. On 36 shifts of a host's atom with one or two known bonds changed, r²SCAN's mean miss was 0.63 eV, or 56% of the measured shifts' mean size (59% in HSE06 and 52% in PBEsol). Of the 34 that were measured at 0.3 eV or more, it gave 33 the right sign and 1 almost no shift, but it gave the smaller shift of Si–H in silicon the wrong sign. All are lines of O, C, Si, Ge or As, so no metal's line was checked, and none was measured at a lone defect in a bulk crystal. They are of the same bond at a surface, at an interface or in a film, where its strain, screening and charge differ. Our shift was too large in 13 of the 14 where our defect was charged (mostly O–H), and too small in 15 of the 22 where it was neutral. On 6 shifts between two forms of a guest, mostly in heavily doped or implanted samples, r²SCAN's mean miss was 2.55 eV (89%), with every sign right. Most of that miss is from two shifts in SiO₂ between forms of opposite charge, which it made about 2.5 times too large.", "known_error": "In our tests in r²SCAN, a cell about twice as large moved 35 shifts at 16 charged defects by a mean 0.02 eV (1.5% of their mean size) and at most 0.08, and 12 shifts at 6 neutral ones by a mean 0.04 eV (6%) and at most 0.15, at a deep defect in silicon. A cutoff of 600 eV with harder PAW files for the light elements moved 20 shifts by a mean 0.01 eV (0.7%). Like atoms' core levels in the perfect cells differ by up to 0.04 eV, and mostly by under 0.01, so a shift of under 0.1 eV means little. Searching 61 defects again, with three times the random moves, found a lower state at 7 of their 183 stable charges (4%).", "lines": [{"line": "Na 1s", "atom": "Na1", "which": "the defect's own Na", "neighbours_in_r²SCAN": "3 Te at 3.04 to 3.07 Å and 2 Cd at 3.53 Å", "Bader_charge_in_r²SCAN_e": 0.83, "against": "the line of Na_Cd(-1) in the same crystal", "shift_eV": {"r²SCAN": 0.92, "HSE06": 0.94, "PBEsol": 0.88}, "agreement_between_methods": "The three methods agree on the sign. They span 0.06 eV, or 7% of their mean size.", "parts_in_r²SCAN_eV": {"initial_state": 0.89, "screening": 0.03}, "alignment_and_images_included_in_r²SCAN_eV": -0.04, "reference_sites_in_r²SCAN": [{"neighbours": "4 Te at 2.95 to 2.96 Å", "Bader_charge_e": 0.81}]}, {"line": "Cd 3d", "atom": "Cd2", "which": "the Cd whose bonds the defect changes most, or one of several such, which is on or near a site of its own, 2.1 Å from the nearest part of the defect", "neighbours_in_r²SCAN": "1 Cd at 2.87 Å, 3 Te at 2.95 to 3.15 Å and 1 Na at 3.53 Å", "Bader_charge_in_r²SCAN_e": 0.32, "against": "the line of Cd in the perfect crystal", "shift_eV": {"r²SCAN": -0.38, "HSE06": -0.37, "PBEsol": -0.36}, "agreement_between_methods": "The three methods agree on the sign. They span 0.02 eV, or 5% of their mean size.", "parts_in_r²SCAN_eV": {"initial_state": -0.31, "screening": -0.07}, "alignment_and_images_included_in_r²SCAN_eV": -0.23, "reference_sites_in_r²SCAN": [{"neighbours": "4 Te at 2.84 Å", "Bader_charge_e": 0.61}]}, {"line": "Te 3d", "atom": "Te4", "which": "the Te whose bonds the defect changes most, or one of several such, which is on or near a site of its own, 3.0 Å from the nearest part of the defect", "neighbours_in_r²SCAN": "3 Cd at 2.80 Å and 1 Na at 3.04 Å", "Bader_charge_in_r²SCAN_e": -0.72, "against": "the line of Te in the perfect crystal", "shift_eV": {"r²SCAN": -0.64, "HSE06": -0.66, "PBEsol": -0.6}, "agreement_between_methods": "The three methods agree on the sign. They span 0.06 eV, or 9% of their mean size.", "parts_in_r²SCAN_eV": {"initial_state": -0.71, "screening": 0.07}, "alignment_and_images_included_in_r²SCAN_eV": -0.23, "reference_sites_in_r²SCAN": [{"neighbours": "4 Cd at 2.84 Å", "Bader_charge_e": -0.61}]}], "structure_in_r²SCAN": {"shape": "One Na lies 0.70 Å from a 4-fold site of Cd, with 3 Te at 3.04 to 3.07 Å and 2 Cd at 3.53 Å. A 4-fold site of Te is empty, 2.15 Å from the Na. Of the host's other atoms, these have drawn together: Cd–Cd from 4.64 to 2.87 Å.", "largest_force_eV_per_Å": 0.02, "triplet_above_the_closed_shell_at_this_structure_and_k_point_eV": 1.66, "nearest_and_most_shifted_atoms": {"columns": "atom, x, y and z (Å from the defect's middle), Bader charge (e), and initial-state shift (eV; Cd 3d, Na 1s and Te 3d) from its own site in the perfect crystal, or for one of the defect's own atoms from its reference", "rows": ["Na1 0.632 -0.597 0.629 +0.83 +0.89", "Cd2 -1.648 2.092 0.386 +0.32 -0.31", "Cd3 0.384 2.095 -1.646 +0.32 -0.31", "Te4 2.609 0.590 2.610 -0.72 -0.71", "Te5 -0.587 -2.625 2.578 -0.71 -0.64", "Te6 2.580 -2.629 -0.588 -0.71 -0.64", "Cd7 -2.634 -1.404 -2.631 +0.56 +0.25", "Te8 -3.633 0.707 2.403 -0.62 -0.26", "Te9 2.400 0.708 -3.630 -0.62 -0.26", "Te10 -3.821 3.828 -0.610 -0.62 -0.29", "Te11 -0.613 3.829 -3.818 -0.62 -0.29", "Te12 -0.631 3.814 2.580 -0.62 -0.39", "Te13 2.577 3.815 -0.628 -0.62 -0.39", "Cd14 4.186 -1.048 -2.262 +0.60 -0.35", "Cd15 -2.263 -1.049 4.187 +0.60 -0.35", "Cd16 4.246 2.253 1.066 +0.60 -0.39", "Cd17 1.063 2.252 4.248 +0.60 -0.39"]}, "references": {"Na_Cd(-1)": "One Na lies on a 4-fold site of Cd, with 4 Te at 2.95 to 2.96 Å."}, "primitive_cell_Å": ["3.2787 -3.2787 0.0000", "-3.2787 0.0000 -3.2787", "3.2787 3.2787 0.0000"], "supercell_matrix": [[-3, -6, -3], [-3, 0, 3], [-3, 0, -3]], "nearest_image_Å": 19.7}, "run_times": ["r²SCAN relaxation in VASP, with core levels and a triplet's single point, 2 runs (215 to 216 atoms): 3,814 to 4,676 s each on 16 vCPUs (AMD EPYC, Intel Xeon).", "r²SCAN relaxation of the perfect cell in VASP, with core levels (216 atoms): 1,963 s on 16 vCPUs (AMD EPYC).", "r²SCAN single point in VASP, and its Bader charges in critic2, 3 runs (215 to 216 atoms): 1,507 to 2,057 s each on 16 vCPUs (AMD EPYC, Intel Xeon).", "r²SCAN single points without a core hole and with each, in VASP, from a semilocal warm-up, 4 runs (215 to 216 atoms): 1,756 to 5,934 s each on 16 vCPUs (AMD EPYC, Intel Xeon).", "HSE06 single point without a core hole, in VASP, from a semilocal warm-up, 3 runs (215 to 216 atoms): 5,219 to 5,600 s each on 16 vCPUs (AMD EPYC, Intel Xeon).", "HSE06 single point with a core hole, in VASP, from a semilocal warm-up, 6 runs (215 to 216 atoms): 5,402 to 10,576 s each on 16 vCPUs (AMD EPYC, Intel Xeon).", "PBEsol single points without a core hole and with each, in VASP, from a semilocal warm-up, 4 runs (215 to 216 atoms): 1,338 to 3,830 s each on 16 vCPUs (AMD EPYC, Intel Xeon).", "PBEsol single point without a core hole, in VASP, from a semilocal warm-up (216 atoms): 635 s on 16 vCPUs (Intel Xeon)."]}